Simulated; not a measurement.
{"material": "amorphous SiO₂/largely crystalline HfO₂ with an oxide layer of 75% Li and 25% Eu", "family": "dipole layers between amorphous silica and largely crystalline hafnia", "design": {"dopant": "Li", "codopant": "Eu", "share": 25}, "added_cations_1e14_per_cm2": {"Eu": 1.81, "Li": 5.44}, "method": "Learned potentials made this structure. NEP89 quenched the two films, and PET-MAD relaxed them, and then, with every mass set to 25 u, melted the middle of the stack at 5000 K, held it at 3200 K for 4.5 ps, cooled it to 1400 K in 9 ps and then to 100 K, and relaxed it. r²SCAN in VASP at 420 eV (PAW, Γ point, dipole correction) then relaxed it for up to 12 steps, towards 0.12 eV/Å. Atoms tagged 0 stayed where the potentials put them, and those tagged 2 moved as one body. A threshold shift is the vacuum step of a blank, which is the same stack with a layer of HfO₂, less this stack's. The learned potential is poor for open 4f shells, so it melted Y in place of Eu, and only the DFT relaxation tells the two apart. There Eu is trivalent, with its 4f electrons held in the core, so their levels are left out of the gap. Our DFT code has no PAW file of Eu, Gd or Yb with 4f in the core, so VASP calculated these cells. The undoped ones are our DFT code's.", "check_against_measurements": "This method missed its check: for six elements, differences between mean shifts were 0.32 V off, where 0.25 was allowed and predicting no change gives 0.44. That supports a large change's direction, and not its size. The other quantities are unchecked. No measured shift was compared for Eu. No measured shift was compared for Li.", "limits": "There is no silicon channel, gate metal or fixed charge, and the layer was put at the interface by hand. The potentials have no explicit long-range electrostatics. PET-MAD's energies favour large dipoles more than r²SCAN's do, so it probably exaggerates differences between layers. The slab's free faces can set its gap. The melt's height is fixed by an assumed volume for each oxide, which the added thickness mostly repeats.", "note": "This is one small glass. Its step scatters from glass to glass by 0.6 to 1.2 V, depending on the layer, so only the mean of many is a prediction. A state's shares are of its weight inside VASP's PAW spheres, and another division would give other shares.", "zero_of_the_shifts": "The blank only adds HfO₂ to HfO₂, which should shift nothing, yet its vacuum step lies 0.26 ± 0.05 V from that of the stack with no layer, for an unknown cause. So the zero of these shifts is unsure by about that much, and those from the blank were mostly more negative than the measured ones.", "threshold_shift_of_all_cells_V": {"mean": -0.708, "standard_error": 0.075, "cells": 128, "mean_from_the_stack_with_no_layer": -0.443}, "r2SCAN": {"vacuum_step_hafnia_less_silica_eV": -1.477, "slab_gap_eV": 3.875, "highest_filled_state_shares": {"O": 0.94, "Si": 0.0, "Hf": 0.0, "Li": 0.0, "Eu": 0.05}, "lowest_empty_state_shares": {"O": 0.15, "Si": 0.0, "Hf": 0.85, "Li": 0.0, "Eu": 0.0}, "threshold_shift_V": 0.743, "largest_force_left_eV_per_angstrom": 0.102, "dopants": {"Eu": {"effective_coordination_number": 4.52, "oxygen_bond_angstrom": 2.254, "share_of_its_oxygens_on_Si": 0.8, "share_of_its_oxygens_on_Hf": 0.2}, "Li": {"effective_coordination_number": 2.92, "oxygen_bond_angstrom": 1.962, "share_of_its_oxygens_on_Si": 0.81, "share_of_its_oxygens_on_Hf": 0.44}}, "Si_O_Si_bridges": 42, "oxygens_on_one_Si": 12, "O_O_bonds": 0}, "structure_from_the_learned_potentials": {"cell_angstrom": [10.5, 10.5, 28.0], "elements": "O O Si O O O O O O O Si O O O Si Si O O Si Si O O Si Si O O Si O Si Si O Si Si Si Si Si O Si Si O Si O Si O O O O O Si O O O O O O Si O O O O O O O Si O O Si O O O O O O Hf Hf Hf O O O Hf O O O O O Hf O O O Hf Hf Hf O O O Hf O O O O O Hf O O O O O O O Hf O O O O Hf O Hf O O Hf Hf O O O Hf O O O O O Hf O Hf Hf Hf Hf O Hf O O O Hf O Hf Li Li O O Li Li Li Eu Li O O O O Eu", "tags": "10100010110100101111011010000011100011111111101011110000100000100001011122112221211122111112122221211212212122121111121221112222222111121112222111111111111111", "positions_angstrom": [[8.56, 8.741, 10.235], [10.096, 2.97, 6.231], [1.328, 10.066, 11.334], [10.276, 7.886, 8.354], [8.275, 9.634, 7.711], [0.673, 5.413, 7.472], [8.385, 4.936, 10.492], [6.567, 9.819, 5.566], [1.347, 6.179, 9.925], [0.026, 10.07, 14.265], [7.968, 6.648, 6.58], [8.211, 2.328, 10.694], [10.433, 0.871, 7.775], [6.603, 4.826, 8.572], [5.16, 6.399, 12.018], [10.237, 1.318, 6.221], [3.595, 2.439, 12.761], [8.262, 9.585, 12.788], [7.821, 2.233, 12.315], [2.137, 5.473, 11.23], [8.426, 7.992, 5.724], [1.304, 1.164, 11.738], [6.519, 4.262, 14.078], [3.906, 7.888, 8.13], [3.688, 5.881, 11.575], [9.047, 0.356, 5.596], [1.273, 0.52, 8.606], [5.052, 3.951, 6.75], [8.095, 9.594, 6.098], [8.754, 8.41, 8.662], [5.925, 3.907, 10.969], [4.148, 9.016, 11.148], [1.331, 2.575, 10.831], [2.573, 0.771, 6.066], [4.541, 2.48, 7.201], [5.128, 10.182, 6.231], [4.933, 10.372, 11.026], [9.038, 0.113, 13.929], [9.073, 8.592, 11.765], [9.146, 7.148, 12.431], [6.739, 5.0, 10.177], [4.925, 8.02, 12.24], [3.849, 2.559, 14.316], [2.352, 3.834, 10.946], [1.264, 5.836, 12.55], [2.347, 10.496, 7.502], [9.082, 1.515, 13.082], [4.578, 6.407, 7.981], [9.131, 3.532, 10.149], [10.449, 3.411, 11.089], [6.254, 6.421, 10.813], [6.477, 1.421, 12.438], [7.896, 7.128, 8.149], [5.435, 1.147, 6.913], [3.135, 2.264, 6.405], [9.962, 4.317, 7.193], [7.669, 3.702, 13.048], [4.354, 2.448, 8.808], [2.32, 7.533, 7.891], [6.473, 6.124, 6.223], [8.878, 5.3, 6.47], [1.109, 0.936, 5.386], [3.996, 8.326, 9.689], [0.96, 6.769, 8.366], [9.624, 3.639, 8.64], [4.681, 8.892, 7.116], [5.628, 5.337, 7.373], [1.577, 1.939, 9.364], [3.78, 10.468, 5.307], [0.141, 9.103, 11.887], [4.504, 2.268, 17.117], [1.14, 9.91, 9.74], [5.646, 5.754, 20.682], [6.9, 2.252, 22.264], [8.323, 3.963, 17.135], [5.892, 2.267, 18.557], [8.369, 5.756, 20.869], [5.646, 2.252, 20.682], [5.608, 0.503, 22.639], [3.088, 7.681, 16.843], [5.607, 7.509, 22.638], [3.44, 1.142, 15.068], [4.458, 9.274, 16.944], [7.162, 2.172, 16.894], [0.354, 4.004, 22.63], [9.485, 7.504, 21.157], [9.161, 7.458, 15.149], [1.68, 4.239, 18.367], [9.698, 7.525, 18.972], [3.189, 0.567, 17.199], [8.408, 0.475, 17.308], [6.903, 9.251, 22.264], [7.296, 9.106, 17.319], [3.121, 2.255, 20.878], [5.649, 9.249, 20.68], [9.483, 4.004, 21.156], [0.354, 0.504, 22.631], [7.079, 6.478, 17.609], [8.37, 9.253, 20.87], [4.417, 3.965, 19.008], [9.63, 2.317, 17.05], [4.233, 7.507, 21.168], [4.703, 7.559, 19.018], [8.05, 7.502, 22.687], [2.795, 4.004, 22.69], [1.697, 7.35, 18.272], [5.607, 4.006, 22.639], [9.692, 3.979, 19.044], [8.048, 4.004, 22.682], [1.646, 9.253, 22.264], [5.476, 3.069, 14.496], [0.353, 7.504, 22.631], [2.205, 7.107, 15.188], [9.744, 0.542, 18.992], [5.558, 5.721, 18.549], [4.454, 0.482, 18.959], [0.544, 2.266, 18.501], [0.397, 5.748, 20.674], [7.38, 4.672, 15.392], [1.647, 5.752, 22.262], [6.902, 5.754, 22.263], [1.765, 0.517, 18.776], [6.985, 0.547, 18.814], [6.929, 4.055, 18.58], [9.484, 0.505, 21.158], [3.118, 9.257, 20.878], [2.794, 0.505, 22.693], [3.119, 5.756, 20.876], [0.393, 2.252, 20.676], [8.05, 0.503, 22.685], [4.235, 0.505, 21.169], [9.798, 9.378, 17.068], [8.667, 7.586, 17.05], [0.662, 9.32, 18.49], [5.726, 9.353, 18.537], [4.235, 4.007, 21.167], [1.917, 2.197, 16.986], [3.23, 3.834, 17.135], [4.066, 5.781, 17.082], [0.396, 9.249, 20.676], [8.367, 2.253, 20.87], [1.648, 2.254, 22.262], [2.793, 7.504, 22.691], [0.37, 5.735, 18.603], [8.046, 6.639, 13.959], [9.935, 5.607, 11.774], [3.093, 3.839, 15.075], [9.655, 5.61, 17.033], [1.56, 0.695, 14.588], [6.556, 1.548, 15.167], [2.479, 5.436, 14.172], [4.769, 2.127, 10.922], [6.386, 10.133, 12.211], [5.804, 5.634, 13.368], [8.088, 0.31, 15.212], [2.656, 9.295, 11.829], [1.954, 9.452, 16.802], [0.444, 7.82, 14.049]]}, "structure_after_r2SCAN": {"cell_angstrom": [10.5, 10.5, 28.0], "elements": "O O Si O O O O O O O Si O O O Si Si O O Si Si O O Si Si O O Si O Si Si O Si Si Si Si Si O Si Si O Si O Si O O O O O Si O O O O O O Si O O O O O O O Si O O Si O O O O O O Hf Hf Hf O O O Hf O O O O O Hf O O O Hf Hf Hf O O O Hf O O O O O Hf O O O O O O O Hf O O O O Hf O Hf O O Hf Hf O O O Hf O O O O O Hf O Hf Hf Hf Hf O Hf O O O Hf O Hf Li Li O O Li Li Li Eu Li O O O O Eu", "tags": "10100010110100101111011010000011100011111111101011110000100000100001011122112221211122111112122221211212212122121111121221112222222111121112222111111111111111", "positions_angstrom": [[8.53, 8.791, 10.212], [10.096, 2.97, 6.231], [1.273, 10.071, 11.31], [10.276, 7.886, 8.354], [8.275, 9.634, 7.711], [0.673, 5.413, 7.472], [8.378, 5.01, 10.477], [6.567, 9.819, 5.566], [1.284, 6.228, 9.908], [-0.033, 10.334, 14.17], [7.968, 6.648, 6.58], [8.065, 2.444, 10.655], [10.433, 0.871, 7.775], [6.603, 4.826, 8.572], [5.091, 6.514, 11.885], [10.237, 1.318, 6.221], [3.345, 2.591, 12.67], [8.237, 9.746, 12.704], [7.736, 2.387, 12.288], [2.072, 5.525, 11.186], [8.426, 7.992, 5.724], [1.233, 1.168, 11.753], [6.369, 4.455, 13.963], [3.906, 7.888, 8.13], [3.624, 5.985, 11.449], [9.047, 0.356, 5.596], [1.273, 0.52, 8.606], [5.052, 3.951, 6.75], [8.095, 9.594, 6.098], [8.754, 8.41, 8.662], [5.88, 4.059, 11.012], [4.124, 9.113, 11.106], [1.302, 2.603, 10.833], [2.573, 0.771, 6.066], [4.541, 2.48, 7.201], [5.128, 10.182, 6.231], [4.921, 10.465, 11.007], [8.971, 0.326, 13.823], [9.006, 8.657, 11.746], [9.003, 7.224, 12.433], [6.731, 5.091, 10.164], [4.886, 8.116, 12.181], [3.645, 2.818, 14.212], [2.271, 3.911, 10.825], [1.203, 5.865, 12.502], [2.347, 10.496, 7.502], [9.059, 1.706, 12.958], [4.578, 6.407, 7.981], [9.091, 3.58, 10.134], [10.388, 3.377, 11.084], [6.212, 6.54, 10.698], [6.421, 1.539, 12.543], [7.896, 7.128, 8.149], [5.435, 1.147, 6.913], [3.135, 2.264, 6.405], [9.962, 4.317, 7.193], [7.584, 3.84, 13.044], [4.354, 2.448, 8.808], [2.32, 7.533, 7.891], [6.473, 6.124, 6.223], [8.878, 5.3, 6.47], [1.109, 0.936, 5.386], [3.989, 8.398, 9.663], [0.96, 6.769, 8.366], [9.624, 3.639, 8.64], [4.681, 8.892, 7.116], [5.628, 5.337, 7.373], [1.607, 1.911, 9.396], [3.78, 10.468, 5.307], [0.099, 9.107, 11.879], [4.225, 2.595, 16.895], [1.083, 9.906, 9.725], [5.321, 6.102, 20.426], [6.576, 2.6, 22.007], [8.1, 4.236, 16.96], [5.601, 2.602, 18.312], [8.044, 6.104, 20.612], [5.322, 2.601, 20.425], [5.284, 0.851, 22.382], [2.882, 7.992, 16.797], [5.282, 7.857, 22.381], [3.182, 1.399, 14.921], [4.207, 9.614, 16.71], [6.912, 2.477, 16.682], [0.029, 4.353, 22.373], [9.16, 7.852, 20.9], [8.792, 7.831, 15.034], [1.354, 4.586, 18.134], [9.382, 7.857, 18.766], [2.883, 0.877, 16.968], [8.132, 0.805, 17.127], [6.578, 9.599, 22.007], [7.013, 9.518, 17.099], [2.796, 2.603, 20.621], [5.324, 9.597, 20.423], [9.158, 4.352, 20.899], [0.03, 0.852, 22.374], [6.687, 6.999, 17.5], [8.046, 9.601, 20.613], [4.103, 4.282, 18.789], [9.394, 2.639, 16.814], [3.908, 7.855, 20.911], [4.284, 7.912, 18.753], [7.725, 7.85, 22.43], [2.47, 4.352, 22.433], [1.386, 7.658, 18.127], [5.282, 4.355, 22.382], [9.364, 4.308, 18.803], [7.723, 4.352, 22.425], [1.321, 9.601, 22.007], [5.276, 3.295, 14.324], [0.028, 7.852, 22.374], [2.02, 7.302, 15.176], [9.433, 0.902, 18.775], [5.246, 6.055, 18.333], [4.142, 0.81, 18.72], [0.269, 2.599, 18.273], [0.072, 6.096, 20.417], [7.17, 4.987, 15.266], [1.322, 6.1, 22.006], [6.577, 6.102, 22.006], [1.441, 0.852, 18.54], [6.665, 0.892, 18.608], [6.599, 4.421, 18.286], [9.159, 0.853, 20.901], [2.794, 9.605, 20.621], [2.469, 0.853, 22.436], [2.794, 6.104, 20.62], [0.068, 2.6, 20.419], [7.725, 0.851, 22.428], [3.91, 0.853, 20.912], [9.526, 9.696, 16.893], [8.327, 7.959, 16.911], [0.386, 9.634, 18.285], [5.43, 9.701, 18.298], [3.91, 4.355, 20.91], [1.668, 2.542, 16.808], [2.95, 4.152, 16.962], [3.811, 6.071, 16.886], [0.071, 9.598, 20.419], [8.042, 2.601, 20.613], [1.323, 2.602, 22.005], [2.468, 7.852, 22.434], [0.063, 6.079, 18.374], [7.793, 6.766, 13.926], [9.854, 5.681, 11.846], [2.909, 4.118, 14.913], [9.305, 5.97, 16.845], [1.503, 1.064, 13.881], [6.402, 1.715, 14.812], [2.33, 5.719, 14.083], [4.705, 2.23, 10.922], [6.353, 10.238, 12.214], [5.715, 5.809, 13.247], [7.964, 0.579, 15.047], [2.636, 9.371, 11.789], [1.709, 9.705, 16.669], [0.243, 8.072, 14.13]]}, "run_times": ["melt and quench of 2 cells with the learned potential PET-MAD, 64 runs (158 atoms): 2,385 to 8,023 s each on 4 vCPUs (AMD EPYC, Intel Xeon).", "r²SCAN relaxation in VASP, 128 runs (158 atoms): 841 to 3,343 s each on 16 vCPUs (AMD EPYC, Intel Xeon).", "HSE06 single point in VASP, 4 runs (158 atoms): 1,158 to 1,667 s each on 16 vCPUs (AMD EPYC, Intel Xeon)."]}